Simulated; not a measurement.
{"formula": "La2CdO2S2", "space_group": "P4_2/nmc", "property": "Bader charges", "method": {"name": "r²SCAN, with Bader's analysis of the density", "program": "our DFT code", "known_error": "In our tests on over 100 crystals, our DFT code's and VASP's mean charges of an element differed by 0.01 e in the median, and by about 0.3 e at most, in perchlorates, where our DFT code's match a calculation with all the electrons."}, "notes": ["A Bader charge is not an oxidation state: in a salt it's usually smaller, and in an alloy it also counts how the atoms share the space.", "Our own script averages the atoms' charges, and gives any maximum of the density on a bond between two like atoms of a non-metal or metalloid to those atoms.", "The remaining notes are on the crystal's structure and ground state.", "The gap in r²SCAN is typically 20 to 30% too narrow, by our tests."], "values": {"mean_charges_e": {"La": 2.07, "Cd": 0.86, "O": -1.33, "S": -1.16}, "mean_basin_volumes_Å3": {"La": 19.6, "Cd": 20.3, "O": 12.9, "S": 30.0}}, "structure": {"origin_choice": 2, "cell": {"a": 4.002, "c": 18.142}, "sites": [["La", "4d", 0.25, 0.25, 0.0693], ["Cd", "2a", 0.75, 0.25, 0.75], ["O", "4c", 0.75, 0.25, 0.5011], ["S", "4d", 0.25, 0.25, 0.3396]], "relaxed_in": "r²SCAN", "starting_structure": "a calculated one, made by putting other elements into a structure from the Materials Project or the Crystallography Open Database and relaxing it with the learned potential PET-OMat"}, "ground_state": {"method": "r²SCAN", "program": "our DFT code", "energy_above_hull_meV_per_atom": 26, "magnetic_order": "none"}, "run_times": {"this_property": ["Our DFT code, r²SCAN single point with Bader charges (14 atoms, 128 k-points): 27 s on 4 vCPUs (Intel Xeon)."]}}